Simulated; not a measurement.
{"material": "amorphous TiO₂", "defect": "W in place of Ti", "method": "These results are calculated by density functional theory, in the hybrid HSE06 unless a key names another functional. The film is modelled by 6 periodic cells, with no surface, which were chosen from 8 for a low energy and a wide gap. First the learned potential PET-MAD-S 1.6 quenched them from the melt at about 50 K/ps, with springs to keep hot anions from pairing. r²SCAN then aged each by keeping whichever of over 100 local disturbances lowered it, and r²SCAN+rVV10 relaxed it to zero stress. Plain r²SCAN then relaxed its atoms once more. Each site is a random Ti atom of a cell. The film only relaxes about the defect, and isn't melted or annealed with it, so an impurity that was there during growth may be bonded otherwise. Our plane-wave PAW DFT code relaxed each charge at fixed volume and spin, first in r²SCAN (500 eV) from distorted starts and from the neighbouring charges' structures, and then in HSE06 (450 eV) from the best of those, at Γ. Spin–orbit coupling and zero-point motion are left out. Charged cells have Kumagai and Oba's correction, and vertical levels that of Gake et al., both in our own code, with the film's dielectric constants from perturbation theory in r²SCAN, at Γ in one to three of its cells.", "known_error": "In our tests, mostly on vacancies, H and main-group guests in oxides and nitrides, a site's thermodynamic level in HSE06 moved by 0.05 eV in VASP at the same structures (root mean square), by 0.2 in a cell four times as large, and by 0.2 with 60% more starts, which moved a mean of six sites by 0.1. Most hardly moved, and a few by 1 eV or more. Those starts moved HSE06's vertical levels by 0.4 eV, and formation energies in both HSE06 and r²SCAN by 0.2, apart from two sites in Si₃N₄. Where we compared them, HSE06's gaps of such cells lay from about 1.5 eV under measured ones (SiO₂ and AlN) to about 1 over (Nb₂O₅), so whether a level near an edge is in a real film's gap isn't settled.", "check_against_measurements": "In HSE06, eleven vertical levels in amorphous oxides were 0.9 eV from measured absorption, photoemission and detrapping energies (root mean square), which misses our bar of 0.6, though an absorption also has the attraction that these leave out. The error in a change was 1.2 eV, against 2.1 for predicting none. HSE06's thermodynamic levels in two silicate glasses failed against redox potentials in melts: under 80% of pairs were in order, and changes were worse than predicting none. A melt compensates each charge and these cells don't, and the errors follow the defect's charge, by about 1 eV for each unit.", "definitions": "A level is the Fermi level at which two relaxed charges are equal in energy, whatever barrier lies between them. A vertical level keeps the atoms of its first charge, and has no attraction between electron and hole. Each method's edges are its own highest filled and lowest empty levels of the same cell with nothing added. They can be tail states, and they and the film's own traps can lie on the miscoordinated atoms that a fast quench leaves. U is the level at which a charge gains an electron less that at which it loses one. It is given only at sites where every carrier is on or beside the defect, and the spin on the W changes in both steps with no bond between anions made or broken, so its mean needn't be the difference of the mean levels. A carrier counts as spread if under about half of it lies in a sphere of 15 atoms' volume. So small a cell can't hold a shallow, hydrogen-like state. A state with no unpaired electron is spin-restricted. Each method has its own state of each charge, which is the lowest that it found, except that one with a spread carrier has to be 0.7 eV lower to count, and one with a carrier trapped elsewhere 0.5 eV. Charges that weren't tried can be lower, as the film itself can trap further carriers. A bond is any contact within 0.45 Å of the covalent radii's sum that no third atom bridges at over 80°. Formation energies have the Fermi level at the method's own valence edge, and exchange atoms with bcc W and ω-Ti. They leave out what the glass itself gained, where undoing the defect shows a gain. If the W held all the change, its formal valence would be the charge plus 4. An atom's spin or share is that in its Voronoi cell.", "charges_tried": ["+2", "+1", "0", "−1"], "site": "1 of 6", "place_angstrom": [0.62, 2.85, 3.87], "bonds_of_the_Ti_that_was_there_in_r2scan": "O at 1.82, O at 1.90, O at 1.95, O at 1.97, O at 1.98, O at 2.26 Å", "the_host_cells_atoms_by_number_of_bonds_in_r2scan": {"O": {"2": 14, "3": 55, "4": 3}, "Ti": {"4": 1, "5": 11, "6": 22, "7": 2}}, "structure_before_relaxing_made_from_the_r2scan_host": {"lattice_angstrom": [[10.664, 0.099, 0.021], [0.099, 10.546, 0.112], [0.021, 0.118, 11.075]], "positions_angstrom": {"O1": [8.8, 3.4, 10.56], "O2": [9.72, 7.33, 10.16], "O3": [4.75, 6.49, 8.78], "O4": [3.1, 1.81, 10.62], "O5": [5.94, 9.86, 2.09], "O6": [5.13, 2.06, 8.07], "O7": [6.82, 10.5, 8.27], "O8": [3.29, 4.92, 2.75], "O9": [7.16, 10.32, 5.16], "O10": [10.29, 5.09, 1.02], "O11": [1.79, 2.48, 8.04], "O12": [2.86, 7.14, 7.31], "O13": [4.77, 0.85, 5.67], "O14": [10.26, 10.37, 5.11], "O15": [7.7, 7.9, 4.35], "O16": [4.46, 7.49, 2.28], "O17": [3.17, 9.18, 0.49], "O18": [6.52, 1.99, 11.0], "O19": [8.03, 10.03, 11.21], "O20": [10.56, 7.24, 7.83], "O21": [1.97, 7.42, 9.89], "O22": [2.68, 9.36, 2.98], "O23": [3.44, 0.05, 8.22], "O24": [3.84, 6.53, 4.94], "O25": [1.55, 10.35, 9.68], "O26": [4.18, 1.03, 3.21], "O27": [5.15, 9.0, 4.48], "O28": [8.65, 10.0, 3.05], "O29": [1.54, 6.83, 1.8], "O30": [9.84, 3.79, 7.91], "O31": [1.67, 1.27, 3.7], "O32": [7.6, 3.96, 4.65], "O33": [9.68, 2.14, 3.57], "O34": [9.09, 7.87, 1.73], "O35": [2.23, 4.7, 11.14], "O36": [9.08, 6.11, 3.54], "O37": [8.79, 5.57, 6.03], "O38": [9.51, 9.46, 8.94], "O39": [1.17, 9.17, 7.6], "O40": [0.3, 9.16, 2.86], "O41": [4.83, 3.27, 4.34], "O42": [8.1, 3.45, 1.87], "O43": [4.47, 4.78, 6.66], "O44": [0.3, 9.07, 0.34], "O45": [8.47, 1.62, 6.17], "O46": [6.2, 7.94, 11.08], "O47": [2.41, 3.32, 5.16], "O48": [3.74, 4.14, 9.2], "O49": [6.92, 1.63, 3.42], "O50": [5.19, 10.28, 10.47], "O51": [0.47, 2.68, 10.43], "O52": [5.61, 3.86, 1.54], "O53": [7.49, 5.64, 0.33], "O54": [6.21, 4.44, 9.73], "O55": [10.56, 7.53, 4.98], "O56": [2.18, 8.62, 5.2], "O57": [6.32, 6.72, 5.97], "O58": [9.71, 1.13, 1.04], "O59": [5.24, 8.75, 7.02], "O60": [1.5, 4.92, 8.7], "O61": [6.12, 5.5, 3.34], "O62": [4.41, 6.05, 11.19], "O63": [0.78, 4.79, 3.56], "O64": [0.85, 3.05, 1.94], "O65": [8.29, 8.88, 6.92], "O66": [8.31, 1.38, 9.09], "O67": [10.45, 3.67, 5.52], "O68": [1.2, 5.61, 6.14], "O69": [10.38, 1.09, 7.86], "O70": [7.39, 6.85, 8.74], "O71": [2.15, 0.57, 5.9], "O72": [7.06, 3.81, 7.34], "Ti73": [9.82, 2.92, 1.1], "Ti74": [3.1, 5.91, 9.79], "Ti75": [6.64, 3.42, 3.13], "Ti76": [5.33, 3.8, 8.12], "Ti77": [3.32, 10.65, 10.24], "Ti78": [4.73, 5.55, 1.94], "Ti79": [8.93, 7.76, 8.34], "Ti80": [7.44, 5.97, 4.61], "Ti81": [0.98, 4.05, 7.27], "Ti82": [3.41, 1.68, 4.71], "Ti83": [3.72, 8.1, 3.95], "Ti84": [9.38, 8.11, 3.58], "Ti85": [5.81, 10.7, 3.7], "Ti86": [1.64, 8.59, 1.57], "Ti87": [0.65, 8.61, 9.5], "Ti88": [4.6, 6.89, 6.95], "Ti89": [1.29, 10.05, 4.34], "Ti90": [9.83, 2.5, 9.2], "Ti91": [6.24, 6.41, 10.04], "Ti92": [1.54, 0.41, 7.6], "Ti93": [1.39, 4.95, 1.73], "Ti94": [1.28, 7.54, 6.52], "Ti95": [9.12, 6.42, 0.58], "Ti96": [3.77, 4.58, 4.9], "Ti97": [5.05, 0.29, 7.38], "Ti98": [10.35, 5.62, 4.93], "Ti99": [9.4, 9.91, 1.3], "Ti100": [5.06, 8.83, 0.93], "Ti101": [8.68, 0.77, 4.37], "Ti102": [2.23, 3.2, 9.84], "Ti103": [8.46, 3.6, 6.33], "Ti104": [6.75, 8.65, 5.86], "Ti105": [7.0, 3.58, 0.18], "Ti106": [6.84, 0.49, 10.09], "Ti107": [8.76, 10.77, 7.73], "W108": [0.62, 2.85, 3.87]}}, "gap_in_hse06_ev": 4.27, "gap_in_r2scan_ev": 3.01, "levels": [{"charges": "+2/+1", "above_valence_edge_in_hse06_ev": 3.43, "below_conduction_edge_in_hse06_ev": 0.84, "above_valence_edge_in_r2scan_ev": 2.72}, {"charges": "+1/0", "above_valence_edge_in_hse06_ev": 3.46, "below_conduction_edge_in_hse06_ev": 0.81, "above_valence_edge_in_r2scan_ev": 2.75}, {"charges": "0/−1", "above_valence_edge_in_hse06_ev": 3.56, "below_conduction_edge_in_hse06_ev": 0.71, "above_valence_edge_in_r2scan_ev": 2.97, "notes_on_hse06": ["Here a carrier lies mainly on the film's atoms beyond the defect's first neighbours at charge −1, in a trap that the film has anyway or that the defect made."]}], "vertical_levels": [{"from_charge": "+2", "to_charge": "+1", "above_valence_edge_in_hse06_ev": 4.09, "below_conduction_edge_in_hse06_ev": 0.17}, {"from_charge": "+1", "to_charge": "+2", "above_valence_edge_in_hse06_ev": 2.58, "below_conduction_edge_in_hse06_ev": 1.69}, {"from_charge": "0", "to_charge": "+1", "above_valence_edge_in_hse06_ev": 2.36, "below_conduction_edge_in_hse06_ev": 1.91}], "u_by_charge_in_hse06_ev": {"+1": 0.03}, "states_in_hse06": [{"charge": "+2", "unpaired_electrons": 0, "lowest_of_the_charges_tried_at_fermi_levels": "below 3.43 eV", "formation_energy_in_r2scan_ev": -1.12, "correction_included_in_hse06_ev": 0.37, "bonds_of_the_added_W": "O at 1.78, O at 1.86, O at 1.89, O at 1.92, O at 1.96, O at 2.10 Å", "unpaired_electrons_tried_in_either_method": [0], "starts": {"HSE06": 1, "r²SCAN": 7}, "largest_force_ev_per_angstrom": 0.026, "relaxed_positions_of_atoms_that_moved_over_0.15_angstrom": {"O47": [2.39, 3.29, 4.96], "Ti81": [0.91, 4.15, 7.38]}}, {"charge": "+1", "unpaired_electrons": 1, "carriers": "on or beside the defect", "lowest_of_the_charges_tried_at_fermi_levels": "above 3.43 eV and below 3.46 eV", "formation_energy_in_r2scan_ev": 1.6, "correction_included_in_hse06_ev": 0.15, "bonds_of_the_added_W": "O at 1.87, O at 1.90, O at 1.94, O at 1.96, O at 1.96, O at 2.11 Å", "atoms_with_most_spin": [{"atom": "W108", "spin": 0.62}], "unpaired_electrons_tried_in_either_method": [1], "starts": {"HSE06": 1, "r²SCAN": 8}, "largest_force_ev_per_angstrom": 0.013}, {"charge": "0", "unpaired_electrons": 0, "carriers": "on or beside the defect", "lowest_of_the_charges_tried_at_fermi_levels": "above 3.46 eV and below 3.56 eV", "formation_energy_in_r2scan_ev": 4.35, "bonds_of_the_added_W": "O at 1.84, O at 1.85, O at 1.90, O at 1.94, O at 2.05 Å", "other_minima": [{"uncorrected_energy_over_this_in_hse06_ev": 0.28, "unpaired_electrons": 2}, {"uncorrected_energy_over_this_in_hse06_ev": 0.4, "unpaired_electrons": 0}], "unpaired_electrons_tried_in_either_method": [0, 2], "starts": {"HSE06": 4, "r²SCAN": 12}, "largest_force_ev_per_angstrom": 0.039, "relaxed_positions_of_atoms_that_moved_over_0.15_angstrom": {"O8": [3.22, 4.95, 2.54], "O12": [2.8, 6.91, 7.43], "O20": [10.41, 7.16, 7.57], "O26": [4.02, 1.02, 3.33], "O30": [9.92, 3.68, 7.71], "O31": [1.46, 1.36, 3.68], "O33": [9.43, 2.05, 3.74], "O35": [2.16, 4.86, 10.88], "O41": [4.63, 3.32, 4.36], "O43": [4.63, 4.81, 6.72], "O47": [2.47, 3.35, 5.6], "O58": [9.83, 1.18, 1.13], "O60": [1.54, 4.87, 8.42], "O62": [4.63, 6.02, 11.25], "O63": [0.69, 4.7, 3.39], "O64": [1.15, 3.06, 1.7], "O67": [10.47, 3.62, 5.33], "O68": [1.2, 5.57, 5.98], "Ti73": [10.03, 3.03, 0.93], "Ti74": [2.87, 6.02, 9.19], "Ti75": [6.76, 3.4, 3.02], "Ti81": [1.06, 3.85, 6.96], "Ti93": [1.59, 5.01, 1.51], "Ti96": [3.75, 4.61, 5.12], "Ti101": [8.58, 0.63, 4.42], "Ti102": [2.28, 3.27, 9.7], "W108": [0.37, 2.83, 3.46]}}, {"charge": "−1", "unpaired_electrons": 1, "carriers": "some trapped elsewhere in the film", "lowest_of_the_charges_tried_at_fermi_levels": "above 3.56 eV", "formation_energy_in_r2scan_ev": 7.32, "correction_included_in_hse06_ev": -0.08, "bonds_of_the_added_W": "O at 1.84, O at 1.85, O at 1.91, O at 1.94, O at 2.03 Å", "atoms_with_most_spin": [{"atom": "Ti74", "spin": 0.85, "from_the_added_atom_angstrom": 6.5, "bonds": "O at 1.97, O at 2.04, O at 2.09, O at 2.09, O at 2.14, O at 2.22, O at 2.34 Å"}], "other_minima": [{"uncorrected_energy_over_this_in_hse06_ev": 0.07, "unpaired_electrons": 1}, {"uncorrected_energy_over_this_in_hse06_ev": 0.33, "unpaired_electrons": 3, "carriers": "some away from the defect"}, {"uncorrected_energy_over_this_in_hse06_ev": 0.54, "unpaired_electrons": 3}], "unpaired_electrons_tried_in_either_method": [1, 3], "starts": {"HSE06": 5, "r²SCAN": 13}, "largest_force_ev_per_angstrom": 0.038, "relaxed_positions_of_atoms_that_moved_over_0.15_angstrom": {"O5": [5.81, 9.93, 2.16], "O8": [3.23, 4.96, 2.52], "O12": [2.85, 7.02, 7.42], "O20": [10.46, 7.16, 7.65], "O26": [3.97, 1.05, 3.34], "O30": [9.92, 3.7, 7.74], "O31": [1.42, 1.36, 3.71], "O33": [9.39, 2.05, 3.76], "O35": [2.16, 4.77, 10.96], "O41": [4.61, 3.33, 4.37], "O43": [4.61, 4.82, 6.75], "O47": [2.46, 3.34, 5.63], "O49": [6.75, 1.62, 3.43], "O58": [9.8, 1.19, 1.16], "O60": [1.59, 4.82, 8.48], "O63": [0.71, 4.71, 3.43], "O64": [1.12, 3.05, 1.74], "O67": [10.42, 3.65, 5.33], "Ti73": [10.01, 3.02, 0.96], "Ti74": [3.05, 5.99, 9.51], "Ti81": [1.08, 3.9, 7.06], "Ti82": [3.33, 1.73, 4.85], "Ti85": [5.65, 10.76, 3.76], "Ti93": [1.56, 5.0, 1.56], "Ti96": [3.73, 4.61, 5.16], "Ti101": [8.55, 0.63, 4.43], "W108": [0.33, 2.84, 3.5]}}]}